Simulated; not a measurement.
{"formula": "RbNa2LiCl4", "space_group": "Cmcm", "property": "refractive index and optical absorption", "method": {"name": "r²SCAN+rVV10 by independent particles, moved to HSE06's gap, without excitons, local fields, phonons or spin–orbit coupling", "program": "dft", "known_error": "In our tests on 54 crystals with direct gaps over 1.2 eV, it missed the refractive index measured below the gap by 3% on average, while Abbe numbers were about a quarter too high, and absorption near the edge was often only half the measured."}, "notes": ["The onsets rest on HSE06's gap, which is too narrow in such halides, and leave out excitons, which lower a real edge and so take back part of that error. In our tests on five, that gap lay from 1.5 eV under the measured edge of absorption to 0.3 above it.", "The remaining notes are on the crystal's structure and ground state.", "The gap of a halide in r²SCAN+rVV10 is typically 25 to 35% too narrow, by our tests."], "values": {"refractive_index_at_long_wavelengths": 1.59, "electronic_permittivity": 2.52, "refractive_index_at_589_nm": 1.6, "refractive_index_at_589_nm_by_polarisation": {"along a": 1.61, "along b": 1.61, "along c": 1.6}, "birefringence_at_long_wavelengths": 0.005, "birefringence_at_589_nm": 0.005, "abbe_number": 51, "onset_of_direct_absorption_at_1_per_μm_eV": 6.64, "onset_above_band_gap_eV": 0.07, "onset_of_direct_absorption_at_10_per_μm_eV": 7.38, "direct_absorption_at_589_nm_per_μm": 0, "efficiency_of_an_ideal_solar_cell_0.5_μm_thick_by_direct_absorption_percent": 0.0}, "structure": {"cell": {"a": 4.046, "b": 13.844, "c": 13.709}, "sites": [["Rb", "4c", 0, 0.1109, 0.25], ["Na", "8f", 0, 0.3704, 0.0477], ["Li", "4c", 0, 0.84, 0.25], ["Cl", "4a", 0, 0, 0], ["Cl", "4c", 0, 0.4273, 0.25], ["Cl", "8f", 0, 0.2578, 0.6153]], "relaxed_in": "r²SCAN+rVV10", "starting_structure": "a calculated one from the Alexandria database"}, "ground_state": {"method": "r²SCAN+rVV10", "program": "dft", "energy_above_hull_meV_per_atom": 13, "magnetic_order": "none"}, "notes_on_the_results": {"notes": ["Every transition is moved up by 0.71 eV, which makes the least direct gap 6.56 eV, as in HSE06. That is also its band gap.", "The transition across r²SCAN+rVV10's least direct gap, at Γ, is allowed: its Kane energy 2|p|²/m is 2.02 eV, as a mean over polarisations (0.00 along a, 0.00 along b and 6.1 along c). Another strong transition lies only 0.10 eV higher, and isn't counted.", "Some polarisation reaches 1 per μm at 6.58 eV, and at 6.68 eV all of them do, a spread of 0.10 eV. By axis, it is first reached at 6.66 eV along a, 6.68 eV along b and 6.58 eV along c.", "Up to 14 eV, the mean ε₂, smoothed by 0.1 eV, has peaks of 3.8 at 9.4 eV, 3.8 at 9.9 eV and 3.5 at 12.1 eV."]}, "run_times": {"this_property": ["HSE06 single point with band energies (16 atoms, 12 k-points, bands at 3 k-points): 19 s on 16 vCPUs (Intel Xeon).", "r²SCAN+rVV10 single point with independent-particle optics (16 atoms, 48 k-points, 24-point k-mesh for the optics, 135 bands, k·p interpolation between the k-points): 1.7 min on 4 vCPUs (Intel Xeon).", "r²SCAN+rVV10 single point with independent-particle optics (16 atoms, 48 k-points, 1 k-point for the optics, 45 empty bands): 36 s on 4 vCPUs (Intel Xeon).", "Together these used 14 vCPU-minutes."]}}